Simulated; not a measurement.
{"step": "TiH(NH2)* → TiH* + NH2*", "face": "TiN(100)", "about": "Part of a network of reactions for the thermal atomic layer deposition of TiN on itself. The slab was cut from the crystal at rev-vdW-DF2's lattice (a = 4.230 Å), and is 6.4 Å thick, with its lowest 50% of atoms held and N and Ti outermost. In rev-vdW-DF2 it had the lowest surface energy of 6 endings with the film's own formula, of 6 low-index faces that aren't polar, each in its smallest cell. In rev-vdW-DF2's tests of this slab with Cl, CO and an adatom, a finer k-mesh than the energies' moved an energy of adsorption by up to 0.03 eV (1.4%), a wider cell (where the site was the same) by 0.010 eV (0.5%), and more held layers by 0.12 eV (6.2%), where the percentages are of those energies' mean size. Its low work function can bring the program's warning of density in the vacuum, but 7.5 Å more vacuum moved the energies of NH₃, NH₂ and Br by under 0.001 eV (0.1% of their binding). Vibrations are taken on a rigid slab, so by the reduced mass the stretch of a bond to one of its N, other than H's, can be a quarter or more too low.", "method": "Plane-wave PAW DFT in our DFT code. rev-vdW-DF2 made the structures and vibrations, from starts that learned potentials proposed, and r²SCAN+rVV10, optB88-vdW and RPBE are single points on those structures. optB88-vdW is close kin to rev-vdW-DF2, so their agreement shows little, and RPBE has no dispersion, so it binds large fragments too weakly. A star marks what is adsorbed. Each fragment is alone in its cell on a clean face, where a film that grows is crowded and rough. Energies are electronic, with no zero-point energy unless they say so. The slab is Ti48N48, with its lowest 48 atoms held, in a cell of 1.07 nm² by 22.5 Å, with a dipole correction. Its k-mesh is 2×2 shifted for structures and 3×3 for energies, which are extrapolated from a Gaussian smearing of 0.2 eV. Each energy had a search for lower electronic states. rev-vdW-DF2's also tested for a magnet, and the other methods have spin only where it found one. Wavenumbers are with the slab held still, so by the reduced mass the stretch of a bond to one of its atoms is too low, by up to about half where that atom is much the lighter. Reactants and products are each at their lowest found, and apart, from runs that aren't among those timed here. Atoms count as bonded within 1.22 times the sum of their covalent radii plus 0.1 Å, and hollows of different stacking aren't told apart.", "search": "The learned potential PET-MAD began 18 scans and 40 guesses with the bonds half made, and refined the lowest, which it also tried at 24 other places. Another learned potential climbed from 32 copies of the lowest tops. DFT tried 2 of the lowest paths, and a lower one may exist. Moves between sites and conformers are taken to be faster than the step. One calculator jumped between all these structures, which is the likely cause of any warning on its trajectory's energy.", "known_errors": ["Against 15 barriers of small molecules on Ru, Rh, Ir and NiAl, derived from measurements (three are those of functionals that match molecular beams, one of them RPBE), the mean absolute error was 0.41 eV (46% of the mean size) in rev-vdW-DF2, 0.50 (55%) in r²SCAN+rVV10, 0.35 (39%) in optB88-vdW and 0.16 (18%) in RPBE. On average rev-vdW-DF2 put the 7 from the gas 0.56 eV (77%) too low, the 5 splittings on the surface 0.29 eV (31%) too low and the 3 recombinations 0.28 eV (22%) too high. In rev-vdW-DF2, 29 differences between them of over 0.2 eV (0.87 on average) were 58% off, and 86% had the right sign. So rev-vdW-DF2 missed our pass mark (0.2 eV and 25%, with differences under 50% off and 85% right in sign). RPBE met it. Trends between faces are barely tested. No measured case had a halogen, a precursor or a large ligand, or was on Mo or a silicide.", "In all 26 whole reactions that were checked against tabulated enthalpies (of metal halides, carbonyls and RuO₄), all four methods put the way from the gaseous precursor to the film too far uphill, by a mean 1.6 to 1.9 eV a molecule (47% to 57% of the mean size). Their spread doesn't show this error, and how it's shared among the steps is unknown.", "A random 162 steps were searched again on PET-MAD alone, about three times as hard and from another seed. In rev-vdW-DF2 its top was over 0.1 eV lower (about 14% of a typical barrier) in 24, and that much higher in 11. Only 10 of the lower ones were converged saddles that lead to the products, and those were at most 0.5 eV lower.", "As a test of the program alone, VASP made r²SCAN+rVV10 single points on the same structures for 1099 steps of smaller fragments without spin. Its barriers differed from our DFT code's by a mean 0.004 eV (0.6% of their mean size), and by at most 0.03."], "outcome": "The top is a saddle that was converged on DFT's forces, with a negative curvature along its mode. DFT relaxations from its two sides gave the structures before and after it. Those could stop at 0.05 eV/Å, so either may be a shelf and no true minimum.", "top_above_the_reactants_eV": {"rev-vdW-DF2": 1.99, "r²SCAN+rVV10": 1.95, "optB88-vdW": 1.97, "RPBE": 2.0, "range": "0.05 eV, 3% of their mean size (0.04 eV without RPBE)"}, "reaction_energy_eV": {"rev-vdW-DF2": 1.9, "r²SCAN+rVV10": 1.83, "optB88-vdW": 1.85, "RPBE": 1.74, "range": "0.16 eV, 9% of their mean size (0.07 eV without RPBE)", "signs": "agree"}, "rates": {"about": "By transition-state theory, at kT/h over the highest in free energy of the top and the two sides, with no tunnelling, diffusion or count of equivalent paths. Where two fragments meet, a constant is per site, and is to be multiplied by both coverages. The adsorbate's atoms vibrate harmonically on a rigid slab, with imaginary modes and those under 50 cm⁻¹ raised to that, which understates the entropy of what is loosely bound.", "°C": [200, 300, 400], "forward": {"rev-vdW-DF2_zero_point_change_to_the_top_eV": -0.01, "rev-vdW-DF2_prefactor_over_the_top_at_300_°C_per_s": "2.8e+12", "log10_rate_constant_per_s": {"rev-vdW-DF2": [-8.6, -5.0, -2.4], "r²SCAN+rVV10": [-8.2, -4.6, -2.0], "optB88-vdW": [-8.5, -4.8, -2.2], "RPBE": [-8.8, -5.1, -2.4], "range": [0.6, 0.5, 0.4], "range_without_RPBE": [0.4, 0.4, 0.4]}}, "backward": {"rev-vdW-DF2_zero_point_change_to_the_top_eV": 0.03, "rev-vdW-DF2_prefactor_over_the_top_at_300_°C_per_s": "6.9e+11", "log10_rate_constant_per_s": {"rev-vdW-DF2": [10.6, 10.8, 10.9], "r²SCAN+rVV10": [10.4, 10.6, 10.8], "optB88-vdW": [10.3, 10.6, 10.7], "RPBE": [8.9, 9.3, 9.7], "range": [1.7, 1.5, 1.2], "range_without_RPBE": [0.3, 0.2, 0.2]}}}, "in_rev-vdW-DF2": {"apart": {"TiH(NH2)*": "Ti to 1 N and 4 Ti; H to 1 Ti; N to 1 Ti", "TiH*": "Ti to 1 N and 4 Ti; H to 1 Ti", "NH2*": "N to 1 Ti"}, "along_the_path": {"before": {"eV_against_the_top_on_the_structures_mesh": -1.62, "parting_Ti1–N3_Å": 1.99, "bonded": "Ti to 1 N and 4 Ti; H to 1 Ti; N to 1 Ti"}, "top": {"eV_against_the_top_on_the_structures_mesh": 0.0, "parting_Ti1–N3_Å": 3.33, "bonded": "Ti to 1 N and 4 Ti; H to 1 Ti; N to 2 Ti"}, "after": {"eV_against_the_top_on_the_structures_mesh": -0.04, "parting_Ti1–N3_Å": 3.65, "bonded": "Ti to 1 N and 4 Ti; H to 1 Ti; N to 2 Ti"}}, "at_the_top": {"bonds_to_the_slab_Å": {"Ti1–N(s)": [1.86], "Ti1–Ti(s)": [2.82, 2.89, 2.94, 2.98], "H2–Ti(s)": [1.94], "N3–Ti(s)": [2.25, 2.28]}, "own_bonds_Å": {"Ti1–H2": 1.86, "N3–H4": 1.03, "N3–H5": 1.03}, "bader_charge_e": -0.33, "bader_charges_e": {"Ti1": 0.85, "H2": -0.58, "N3": -1.21, "H4": 0.31, "H5": 0.31}, "work_function_eV": {"clean": 3.17, "with_it": 3.09}, "d_band_centre_of_the_bonded_atoms_when_clean_eV": 0.79, "moment_of_the_cell_μB": 1.19, "largest_move_of_a_slab_atom_Å": 0.24, "wavenumbers_cm-1": "94i 115 155 233 291 362 470 578 640 740 980 1209 1470 3317 3419", "structure_Å": "Ti1 0.00 0.00 1.85; H2 -0.32 1.83 1.86; N3 -3.30 0.45 1.80; H4 -2.88 1.18 2.38; H5 -3.78 -0.21 2.42; Ti(s) -2.13 -0.42 0.05; Ti(s) 0.49 -2.17 -0.08; Ti(s) 2.23 0.39 -0.08; Ti(s) -0.34 2.14 -0.06; N(s) 0.06 -0.02 -0.01; Ti(s) -4.44 1.19 0.02"}}, "run_times": ["a search for a fragment's poses with the learned potential PET-MAD (101 atoms): 169 s on 16 vCPUs (AMD EPYC).", "a search for a step's saddles with the learned potential PET-MAD (101 atoms): 883 s on 16 vCPUs (Intel Xeon).", "rev-vdW-DF2 search for a saddle and its ends in our DFT code, with the learned potential PET-MAD choosing the steps (101 atoms): 1,472 s on 16 vCPUs (AMD EPYC).", "rev-vdW-DF2 relaxation of a slab in our DFT code (96 atoms): 72 s on 16 vCPUs (Intel Xeon).", "rev-vdW-DF2 single point on a slab in our DFT code, with a search for lower electronic states, 2 runs (96 atoms): 50 to 317 s each on 16 vCPUs (AMD EPYC, Intel Xeon).", "r²SCAN+rVV10 single point on a slab in our DFT code, with a search for lower electronic states (96 atoms): 131 s on 16 vCPUs (AMD EPYC).", "optB88-vdW single point on a slab in our DFT code, with a search for lower electronic states (96 atoms): 105 s on 16 vCPUs (Intel Xeon).", "RPBE single point on a slab in our DFT code, with a search for lower electronic states (96 atoms): 47 s on 16 vCPUs (Intel Xeon).", "searches for saddles and their ends with a learned potential, and not DFT (101 atoms): 28 s on one shared H100.", "rev-vdW-DF2 single point on a slab in our DFT code, with a search for lower electronic states (101 atoms): 626 s on 32 vCPUs (Intel Xeon).", "r²SCAN+rVV10 single point on a slab in our DFT code, with a search for lower electronic states (101 atoms): 1,059 s on 32 vCPUs (Intel Xeon).", "optB88-vdW single point on a slab in our DFT code, with a search for lower electronic states (101 atoms): 808 s on 32 vCPUs (Intel Xeon).", "RPBE single point on a slab in our DFT code, with a search for lower electronic states (101 atoms): 329 s on 32 vCPUs (AMD EPYC).", "rev-vdW-DF2 force constants of an adsorbate by finite differences in our DFT code (101 atoms): 647 s on 16 vCPUs (AMD EPYC)."]}